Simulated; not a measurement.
{"series": "Ions by the loss of O from OsOₙF2, in the gas", "what_changes": "the number of O ligands, n", "about": "These values are gathered from the members' own records, and the series may have further members that aren't given here. A pair of members is compared in the methods that have both. The methods disagree on it if two put it in opposite orders, each by more than any stated margin, and it's otherwise too close to tell if one is within that margin. Signs are counted likewise. A percentage is null where the mean size is within the margin. Agreement between methods doesn't show that they're right.", "quantities": [{"quantity": "the threshold at 0 K of dissociative attachment, with the electron on what is lost, in eV", "methods_and_checks": ["A threshold is the least energy that an electron has to bring for the parts at rest, with no barrier or resonance calculated, and a negative one means that the step gives out energy. Single points in PySCF, in a triple-zeta basis with diffuse functions (quadruple zeta for CCSD(T)), on ωB97X-D3(BJ) structures, with a shared spin–orbit shift and, unless the value is vertical, zero-point energy. A member may never have been made. Each ion has the lowest form that any start reached. Other isomers weren't searched for, and may lie lower. Thresholds of attachment aren't checked against measurements."], "members": [{"member": "e⁻ + OsOF2 → OsF2 + O⁻", "note": "CCSD(T) is unsure, since its triples move it by 0.71 eV for this value.", "ωB97M-V": 3.97, "PBE0-D3(BJ)": 4.02, "r²SCAN-D4": 4.39, "B2GP-PLYP-D3(BJ)": 4.44, "CCSD(T)": 4.24}, {"member": "e⁻ + OsO2F2 → OsOF2 + O⁻", "ωB97M-V": 2.96, "PBE0-D3(BJ)": 3.28, "r²SCAN-D4": 3.69, "B2GP-PLYP-D3(BJ)": 3.51, "CCSD(T)": 3.29}, {"member": "e⁻ + OsO3F2 → OsO2F2 + O⁻", "note": "ωB97M-V is 0.67 eV from CCSD(T) for this value, so the main value is unsure. CCSD(T) is unsure, since its triples move it by 0.79 eV for this value.", "ωB97M-V": 1.57, "PBE0-D3(BJ)": 2.05, "r²SCAN-D4": 2.65, "B2GP-PLYP-D3(BJ)": 2.6, "CCSD(T)": 2.24}], "agreement": {"margin": 0.05, "all methods": {"on_each_member's_sign": {"agree": 3, "disagree": 0}, "on_each_pair's_order": {"agree": 3, "disagree": 0}}, "PBE0-D3(BJ) against ωB97M-V": {"on_each_member's_sign": {"agree": 3, "disagree": 0}, "on_each_pair's_order": {"agree": 3, "disagree": 0}, "mean_difference": 0.283, "mean_absolute_difference_as_percent_of_the_mean_size": 10.0, "mean_absolute_difference_in_changes_between_members_as_percent_of_their_mean_size": 17.9}, "r²SCAN-D4 against ωB97M-V": {"on_each_member's_sign": {"agree": 3, "disagree": 0}, "on_each_pair's_order": {"agree": 3, "disagree": 0}, "mean_difference": 0.743, "mean_absolute_difference_as_percent_of_the_mean_size": 26.2, "mean_absolute_difference_in_changes_between_members_as_percent_of_their_mean_size": 27.5}, "B2GP-PLYP-D3(BJ) against ωB97M-V": {"on_each_member's_sign": {"agree": 3, "disagree": 0}, "on_each_pair's_order": {"agree": 3, "disagree": 0}, "mean_difference": 0.683, "mean_absolute_difference_as_percent_of_the_mean_size": 24.1, "mean_absolute_difference_in_changes_between_members_as_percent_of_their_mean_size": 23.3}, "CCSD(T) against ωB97M-V": {"on_each_member's_sign": {"agree": 3, "disagree": 0}, "on_each_pair's_order": {"agree": 3, "disagree": 0}, "mean_difference": 0.423, "mean_absolute_difference_as_percent_of_the_mean_size": 14.9, "mean_absolute_difference_in_changes_between_members_as_percent_of_their_mean_size": 16.7}}}, {"quantity": "the threshold at 0 K of dissociative ionisation, in eV", "methods_and_checks": ["A threshold is the least energy that an electron has to bring for the parts at rest, with no barrier or resonance calculated, and a negative one means that the step gives out energy. Single points in PySCF, in a triple-zeta basis with diffuse functions (quadruple zeta for CCSD(T)), on ωB97X-D3(BJ) structures, with a shared spin–orbit shift and, unless the value is vertical, zero-point energy. A member may never have been made. Each ion has the lowest form that any start reached. Other isomers weren't searched for, and may lie lower. The check that follows covers only the members that are marked as within it. On 16 measured thresholds of dissociative ionisation (of halomethanes, three hydrides and three carbonyls), ωB97M-V is off by a mean of 0.25 eV (2.1%), which passes the limit of 3% that was set beforehand, as do its trends."], "members": [{"member": "e⁻ + OsOF2 → OsF2⁺ + O + 2 e⁻", "note": "CCSD(T) is unsure, since its triples move it by 0.86 eV for this value.", "ωB97M-V": 15.46, "PBE0-D3(BJ)": 15.23, "r²SCAN-D4": 15.64, "B2GP-PLYP-D3(BJ)": 15.76, "CCSD(T)": 15.43}, {"member": "e⁻ + OsO2F2 → OsOF2⁺ + O + 2 e⁻", "ωB97M-V": 14.37, "PBE0-D3(BJ)": 14.44, "r²SCAN-D4": 14.72, "B2GP-PLYP-D3(BJ)": 14.8, "CCSD(T)": 14.58}, {"member": "e⁻ + OsO3F2 → OsO2F2⁺ + O + 2 e⁻", "note": "ωB97M-V is 0.44 eV from CCSD(T) for this value, so the main value is unsure. CCSD(T) is unsure, since its triples move it by 0.68 eV for this value.", "ωB97M-V": 13.65, "PBE0-D3(BJ)": 13.8, "r²SCAN-D4": 14.23, "B2GP-PLYP-D3(BJ)": 14.27, "CCSD(T)": 14.09}], "agreement": {"margin": 0.05, "all methods": {"on_each_member's_sign": {"agree": 3, "disagree": 0}, "on_each_pair's_order": {"agree": 3, "disagree": 0}}, "PBE0-D3(BJ) against ωB97M-V": {"on_each_member's_sign": {"agree": 3, "disagree": 0}, "on_each_pair's_order": {"agree": 3, "disagree": 0}, "mean_difference": -0.00333, "mean_absolute_difference_as_percent_of_the_mean_size": 1.0, "mean_absolute_difference_in_changes_between_members_as_percent_of_their_mean_size": 21.0}, "r²SCAN-D4 against ωB97M-V": {"on_each_member's_sign": {"agree": 3, "disagree": 0}, "on_each_pair's_order": {"agree": 3, "disagree": 0}, "mean_difference": 0.37, "mean_absolute_difference_as_percent_of_the_mean_size": 2.6, "mean_absolute_difference_in_changes_between_members_as_percent_of_their_mean_size": 22.1}, "B2GP-PLYP-D3(BJ) against ωB97M-V": {"on_each_member's_sign": {"agree": 3, "disagree": 0}, "on_each_pair's_order": {"agree": 3, "disagree": 0}, "mean_difference": 0.45, "mean_absolute_difference_as_percent_of_the_mean_size": 3.1, "mean_absolute_difference_in_changes_between_members_as_percent_of_their_mean_size": 17.7}, "CCSD(T) against ωB97M-V": {"on_each_member's_sign": {"agree": 3, "disagree": 0}, "on_each_pair's_order": {"agree": 3, "disagree": 0}, "mean_difference": 0.207, "mean_absolute_difference_as_percent_of_the_mean_size": 1.6, "mean_absolute_difference_in_changes_between_members_as_percent_of_their_mean_size": 26.0}}}, {"quantity": "the threshold at 0 K of dissociative attachment, with the electron on what remains, in eV", "methods_and_checks": ["A threshold is the least energy that an electron has to bring for the parts at rest, with no barrier or resonance calculated, and a negative one means that the step gives out energy. Single points in PySCF, in a triple-zeta basis with diffuse functions (quadruple zeta for CCSD(T)), on ωB97X-D3(BJ) structures, with a shared spin–orbit shift and, unless the value is vertical, zero-point energy. A member may never have been made. Each ion has the lowest form that any start reached. Other isomers weren't searched for, and may lie lower. Thresholds of attachment aren't checked against measurements."], "members": [{"member": "e⁻ + OsOF2 → OsF2⁻ + O", "note": "CCSD(T) is unsure, since its triples move it by 0.72 eV for this value.", "ωB97M-V": 3.03, "PBE0-D3(BJ)": 3.12, "r²SCAN-D4": 3.51, "B2GP-PLYP-D3(BJ)": 3.38, "CCSD(T)": 3.18}, {"member": "e⁻ + OsO2F2 → OsOF2⁻ + O", "note": "CCSD(T) is unsure, since its triples move it by 0.70 eV for this value.", "ωB97M-V": 2.12, "PBE0-D3(BJ)": 2.37, "r²SCAN-D4": 2.91, "B2GP-PLYP-D3(BJ)": 2.68, "CCSD(T)": 2.37}, {"member": "e⁻ + OsO3F2 → OsO2F2⁻ + O", "note": "ωB97M-V is 0.56 eV from CCSD(T) for this value, so the main value is unsure. CCSD(T) is unsure, since its triples move it by 0.97 eV for this value.", "ωB97M-V": 0.0, "PBE0-D3(BJ)": 0.47, "r²SCAN-D4": 1.19, "B2GP-PLYP-D3(BJ)": 1.08, "CCSD(T)": 0.56}], "agreement": {"margin": 0.05, "all methods": {"on_each_member's_sign": {"agree": 2, "disagree": 0, "too_close_to_tell": 1}, "on_each_pair's_order": {"agree": 3, "disagree": 0}}, "PBE0-D3(BJ) against ωB97M-V": {"on_each_member's_sign": {"agree": 2, "disagree": 0, "too_close_to_tell": 1}, "on_each_pair's_order": {"agree": 3, "disagree": 0}, "mean_difference": 0.27, "mean_absolute_difference_as_percent_of_the_mean_size": 15.7, "mean_absolute_difference_in_changes_between_members_as_percent_of_their_mean_size": 12.5}, "r²SCAN-D4 against ωB97M-V": {"on_each_member's_sign": {"agree": 2, "disagree": 0, "too_close_to_tell": 1}, "on_each_pair's_order": {"agree": 3, "disagree": 0}, "mean_difference": 0.82, "mean_absolute_difference_as_percent_of_the_mean_size": 47.8, "mean_absolute_difference_in_changes_between_members_as_percent_of_their_mean_size": 23.4}, "B2GP-PLYP-D3(BJ) against ωB97M-V": {"on_each_member's_sign": {"agree": 2, "disagree": 0, "too_close_to_tell": 1}, "on_each_pair's_order": {"agree": 3, "disagree": 0}, "mean_difference": 0.663, "mean_absolute_difference_as_percent_of_the_mean_size": 38.6, "mean_absolute_difference_in_changes_between_members_as_percent_of_their_mean_size": 24.1}, "CCSD(T) against ωB97M-V": {"on_each_member's_sign": {"agree": 2, "disagree": 0, "too_close_to_tell": 1}, "on_each_pair's_order": {"agree": 3, "disagree": 0}, "mean_difference": 0.32, "mean_absolute_difference_as_percent_of_the_mean_size": 18.6, "mean_absolute_difference_in_changes_between_members_as_percent_of_their_mean_size": 13.5}}}]}